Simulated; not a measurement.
{"formula": "Ag2CoTi2S6", "space_group": "C2/m", "property": "orbital make-up of the electronic states", "method": {"name": "r²SCAN, with Löwdin's projections of the states", "program": "our DFT code", "known_error": "In our tests on 61 crystals, our DFT code and VASP agreed within 0.05 eV on a centre and 1 point on a share nine times in ten, but another choice of orbitals often changes a share by 10 to 60% of itself, and typically moves a centre by 0.1 eV, or by 0.3 for an early metal's d and 0.7 for a metal's p."}, "notes": ["Our DFT code projects the states on free atoms' orbitals, made orthogonal by Löwdin's method, and our own script averages over energy, so counts and shares are approximate.", "A shell's centre is the mean energy of the middle 80% of its filled states, over all its element's atoms, and its marks are the means around their 10% and 90% points. Its count includes its share of the bonds, so a formally empty shell has one too.", "Energies are from the valence-band top, and states are counted down to −12 eV, or −17 for Ti 3d and S 3p. A shell may have gaps between its marks, so its centre is a mean and needn't be a level. Weight in a distant band can pull a mark far out, and the centre too.", "The shares of the highest filled and the lowest empty state are means over any states that are degenerate with them. Those within 0.3 eV can differ, since a flatter band nearby can outweigh that state.", "The rest of the states lies in shells that aren't named, such as most elements' outer s, or in no orbital, as between the atoms. Most metals' empty p shells aren't projected on, so their neighbours' counts and shares take in part of that weight.", "The remaining notes are on the crystal's structure and ground state.", "r²SCAN can choose the wrong magnetic order, or give one to a crystal that really has none."], "caution": "The crystal's structure or ground state is in some doubt; see the notes after the results.", "values": {"filled_shells": {"Ag 4d": {"electrons_per_atom": 9.8, "centre_eV": -4.12, "lower_mark_eV": -5.5, "upper_mark_eV": -2.9}, "Co 3d": {"electrons_per_atom": 7.6, "centre_eV": -2.22, "lower_mark_eV": -4.4, "upper_mark_eV": -1.1}, "Ti 3d": {"electrons_per_atom": 2.6, "centre_eV": -3.08, "lower_mark_eV": null, "upper_mark_eV": -0.3}, "S 3p": {"electrons_per_atom": 4.7, "centre_eV": -3.63, "lower_mark_eV": -5.9, "upper_mark_eV": -1.6}}, "shares_within_0.3_eV_of_the_valence_band_top_percent": {"Ti 3d": 75, "S 3p": 16, "Co 3d": 4, "Ag 4d": 1, "the rest": 4}, "shares_within_0.3_eV_of_the_conduction_band_bottom_percent": {"Ti 3d": 57, "Co 3d": 20, "S 3p": 14, "the rest": 9}, "shares_of_the_highest_filled_state_percent": {"Ti 3d": 69, "S 3p": 24, "Co 3d": 3, "Ag 4d": 1, "the rest": 3}, "shares_of_the_lowest_empty_state_percent": {"Ti 3d": 65, "Co 3d": 12, "S 3p": 8, "the rest": 15}}, "structure": {"cell": {"a": 5.884, "b": 10.367, "c": 7.259, "beta": 96.84}, "sites": [["Ag", "4g", 0, 0.1488, 0], ["Co", "2c", 0, 0, 0.5], ["Ti", "4h", 0, 0.3527, 0.5], ["S", "4i", 0.3417, 0, 0.7015], ["S", "8j", 0.1252, 0.1606, 0.322]], "relaxed_in": "r²SCAN", "starting_structure": "a calculated one from the Alexandria database"}, "ground_state": {"method": "r²SCAN", "program": "our DFT code", "energy_above_hull_meV_per_atom": 70, "magnetic_order": "antiferromagnetic"}, "notes_on_the_results": {"notes": ["Part of Ti 3d lies far down, among the s bands, which pull its lower mark down to −8.2 eV, so that isn't given as a value.", "The remaining notes are on the crystal's structure and ground state.", "Without a U, the gap in r²SCAN of a compound with moments on an open d shell can be several times too narrow."]}, "run_times": {"this_property": ["Our DFT code, r²SCAN single point with density of states (22 atoms, 60 k-points, 480-point k-mesh for the density of states, spin-polarised): 3.9 min on 16 vCPUs (AMD EPYC)."]}}